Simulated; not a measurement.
{"formula": "Ca2Pd3Ag", "space_group": "R-3m", "property": "relaxed structure and formation energy", "method": {"name": "r²SCAN", "program": "dft", "known_error": "On alloys and other crystals with few anions or none in our tests, it missed measured formation enthalpies by 0.05 eV per atom and volumes by 1.5% on average. Its competing phases and elements may have used any of our builds. Put on one zero, their energies agreed within 0.13 meV per atom in nine of ten, but about one magnetic run in fifty ended in another state."}, "notes": ["A learned potential took the relaxation's first steps, and DFT finished it. No distortion of lower symmetry was looked for, except any that an order of spins or orbitals brings, so the crystal may be unstable against one.", "The hull is built from a list of measured and predicted phases of these elements, in the same method. Most of those were relaxed by a learned potential and then loosely by DFT, which in a few left the potential's cell as it was.", "In our tests the cohesive energies of 22 transition metals missed by 0.4 eV per atom on average, and a compound carries its elements' errors in proportion.", "The states at the Fermi level are averaged over about 0.1 eV.", "The formation energy is relative to fcc Ca, fcc Pd (ferromagnetic in r²SCAN, unlike the real metal; the moments lower that metal by about 10 meV per Pd atom) and fcc Ag."], "caution": "Some of these results are doubtful; see the notes after them.", "values": {"formation_energy_eV_per_atom": -0.618, "energy_above_hull_meV_per_atom": 0, "cohesive_energy_eV_per_atom": 3.84, "band_gap_eV": 0.0, "states_at_fermi_level_per_eV_per_atom": 0.36, "unenhanced_sommerfeld_coefficient_mJ_per_K2_per_mol_of_atoms": 0.86, "density_g_per_cm3": 7.22, "volume_Å3_per_atom": 19.45, "magnetic_order": "none", "dimensions_of_bonding": 3, "is_polar": false, "nearest_neighbours_Å": {"Pd–Ag": 2.72, "Ca–Pd": 3.2}, "neighbours": {"Ca": "9 Pd (3 at 3.20 and 6 at 3.21 Å), 3 Ag at 3.24 Å and 4 Ca (1 at 3.28 and 3 at 3.38 Å)", "Pd": "2 Ag at 2.72 Å, 4 Pd at 2.76 Å and 6 Ca (2 at 3.20 and 4 at 3.21 Å) [icosahedron]", "Ag": "6 Pd at 2.72 Å and 6 Ca at 3.24 Å [icosahedron]"}, "lowest_mixture_of_other_formulas": [{"formula": "CaPd2", "space_group": "Fd-3m", "share_of_atoms": 0.6, "formation_energy_eV_per_atom": -0.716, "structure_is_from": "the Materials Project"}, {"formula": "Ca2Pd2Ag", "space_group": "Immm", "share_of_atoms": 0.25, "formation_energy_eV_per_atom": -0.609, "structure_is_from": "the Materials Project"}, {"formula": "Ca2Ag7", "space_group": "Cmcm", "share_of_atoms": 0.15, "formation_energy_eV_per_atom": -0.218, "structure_is_from": "the Materials Project"}], "energy_above_that_mixture_meV_per_atom": -3}, "structure": {"cell": {"a": 5.527, "c": 13.237}, "sites": [["Ca", "6c", 0, 0, 0.376], ["Pd", "9d", 0.5, 0, 0.5], ["Ag", "3a", 0, 0, 0]], "relaxed_in": "r²SCAN", "before_relaxation": {"source": "a guess, made by putting other elements into another crystal's structure, and relaxing or resizing it with learned potentials", "space_group": "R-3m", "cell": {"a": 5.55, "c": 13.196}, "sites": [["Ca", "6c", 0, 0, 0.3754], ["Pd", "9d", 0.5, 0, 0.5], ["Ag", "3a", 0, 0, 0]]}}, "notes_on_the_results": {"notes": ["Learned potentials relaxed some other structures of this formula and put them higher, and DFT didn't calculate them, so one may still be lower. The nearest is in space group P6_3/mmc, and is estimated to lie about 15 meV per atom higher.", "The relaxed crystal is itself among the listed phases, one built by analogy with a form of Ca₂Pd₃Cu.", "No lower state came from starting with parallel spins."]}, "run_times": {"relaxation_and_ground_state": ["The learned potential PET-MAD, first guess at the structure, which DFT may not use (6 atoms): 8 s on 4 vCPUs (AMD EPYC).", "r²SCAN single point, 5 runs (6 atoms): from 6 s (7×7×7 k-mesh, light settings) to 11 s (9×9×9 k-mesh) on 4 vCPUs (Intel Xeon), summing to 43 s.", "r²SCAN relaxation (6 atoms, 7×7×7 k-mesh, 5 steps): 12 s on 4 vCPUs (Intel Xeon).", "r²SCAN single point with band energies (6 atoms, 7×7×7 k-mesh, bands at 189 k-points): 18 s on 4 vCPUs (Intel Xeon).", "Together these used 5.4 vCPU-minutes."]}}